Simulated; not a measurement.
{"material": "Cu(001) on SiC(11−20) (4H structure)", "family": "metal films on covalent crystals", "design": {"metal": "Cu(001)", "substrate": "4H-SiC(11-20)"}, "interface": "Cu(001) on SiC(11−20) (4H structure)", "metal_structure": "fcc", "model": "A clean film on a clean face, at 0 K. It is strained to a common cell with at least six of its atoms to a layer, and never to a smaller one or a multiple of that, even where the two lattices match, so it usually meets the face at many different sites. The work of adhesion is the work to part them, or twice the metal's surface energy if that is less. The contact angle follows from it by the Young–Dupré equation.", "method": "r²SCAN+rVV10 with PAW at 450 eV, in the DFT code. The learned potential PET-MAD searched for the face's reconstruction and the film's placing, and DFT relaxed the lowest that it found, with the ceramic's lower half held and the film's outer layers rigid. There is no dipole correction. Each material's crystal and surface energy, and an insulator's band edges, were calculated once beforehand, and aren't among this design's timed runs.", "check_against_measurements": {"summary": "This method failed its check. The work of adhesion was compared with published wetting, mostly read at second hand. Nearly all is of liquid drops, whose works were divided by 0.78, the median ratio of the liquids' measured tensions to the calculated surface energies. On 27 pairs, changes were 0.65 J/m² off, where 0.45 was allowed and predicting none gives 0.61, and the values were 0.7 J/m² too high on average, perhaps because the measured faces were oxidised. Changes of metal on one crystal were 0.44 off, against 0.70, and changes of crystal 0.92, against 0.36. The angle was not scored, and the height and the barrier are unchecked. Only six of the listed crystals were compared, and no film of Sb, Bi or a compound.", "properties": {}}, "known_limit": "The work to part is the strained film's, while the metal's surface energy is the unstrained one. The contact angle, the cap on the work of adhesion and any interface energy therefore mix the two, and may be biased where the strain changes the film's area by over 5%, as it does in this cell. The size of that bias wasn't calculated.", "work_of_adhesion_J_per_m2": 2.79, "work_to_part_J_per_m2": 2.79, "work_to_part_before_sides_relax_J_per_m2": 3.47, "work_to_part_by_PET_MAD_J_per_m2": 2.41, "contact_angle_degrees": 68, "metal_surface_energy_J_per_m2": 2.02, "ceramic_surface_energy_mean_of_both_faces_J_per_m2": 3.26, "first_layer_above_highest_ceramic_atom_angstrom": 1.75, "first_layer_to_nearest_ceramic_atom": {"Cu–Si": {"least_angstrom": 2.26, "mean_angstrom": 2.37}, "Cu–C": {"least_angstrom": 2.12, "mean_angstrom": 2.24}}, "in_the_top_angstrom_of_a_cell_of_the_bare_face": "4 C and 4 Si", "area_angstrom2": 53.6, "film_principal_strains": [0.0575, -0.0005], "angle_as_laid_between_film_shortest_in_plane_bond_and_face_shortest_repeat_degrees": 0.0, "k_mesh": [5, 3, 1], "electron_barrier_with_HSE06_edges_eV": 1.6, "ceramic_HSE06_gap_on_its_mesh_eV": 3.14, "barrier_range_over_the_middle_atoms_eV": 0.18, "barrier_definition": "The bulk's HSE06 conduction edge, lined up on the electrostatic potential at the slab's middle atoms, less the slab's r²SCAN+rVV10 Fermi level. The range is the span of those atoms' line-ups. That span is between single sites of a thin, relaxed slab, and isn't the mean's error. In 173 test designs the innermost atoms alone moved the mean by at most about 0.25 eV.", "bulk_HSE06_and_r2SCAN_edges_seconds_on_16_CPUs": 20, "crystals": ["SiC is indexed in P63mc, with a = 3.075 Å, c = 10.067 Å, as DFT relaxed it. It started from the Materials Project's entry mp-11714, which PET-MAD relaxed first."], "structure_relaxed_by_PET_MAD": {"cell_angstrom": [[5.326, 0.0, 0.0], [0.0, 10.067, 0.0], [0.0, 0.0, 25.782]], "elements": ["Si", "Si", "Si", "Si", "C", "C", "C", "C", "Si", "Si", "Si", "Si", "C", "C", "C", "C", "Si", "Si", "Si", "Si", "C", "C", "C", "C", "Si", "Si", "Si", "C", "C", "C", "Si", "C", "Si", "Si", "Si", "Si", "C", "C", "C", "C", "Si", "Si", "C", "C", "Si", "Si", "C", "C", "Cu", "Cu", "Cu", "Cu", "Cu", "Cu", "Cu", "Cu", "Cu", "Cu", "Cu", "Cu", "Cu", "Cu", "Cu", "Cu", "Cu", "Cu", "Cu", "Cu", "Cu", "Cu", "Cu", "Cu", "Cu", "Cu", "Cu", "Cu", "Cu", "Cu", "Cu", "Cu"], "positions_angstrom": [[2.496, 9.962, 5.727], [2.832, 4.929, 5.728], [4.251, 7.463, 5.771], [1.077, 2.43, 5.772], [2.67, 8.221, 5.5], [2.658, 3.188, 5.5], [4.407, 5.729, 5.589], [0.92, 0.696, 5.589], [5.321, 0.018, 7.027], [0.006, 5.052, 7.027], [1.783, 7.565, 6.996], [3.544, 2.532, 6.996], [0.022, 8.208, 7.049], [5.305, 3.175, 7.049], [1.762, 5.681, 7.034], [3.565, 0.648, 7.034], [2.663, -0.0, 8.603], [2.663, 5.033, 8.603], [4.438, 7.549, 8.603], [0.888, 2.516, 8.603], [2.663, 8.18, 8.603], [2.663, 3.146, 8.603], [4.438, 5.656, 8.603], [0.888, 0.623, 8.603], [-0.015, 0.0, 10.13], [0.015, 5.034, 10.13], [1.778, 7.548, 10.132], [0.002, 8.18, 10.149], [-0.002, 3.146, 10.149], [1.791, 5.658, 10.143], [3.548, 2.514, 10.133], [3.534, 0.625, 10.143], [2.623, 0.003, 11.693], [2.703, 5.037, 11.693], [4.448, 7.552, 11.715], [0.878, 2.518, 11.717], [2.684, 8.19, 11.661], [2.642, 3.157, 11.661], [4.468, 5.662, 11.678], [0.858, 0.629, 11.68], [5.205, 10.057, 13.134], [0.12, 5.024, 13.135], [0.017, 8.158, 13.25], [5.305, 3.126, 13.248], [1.766, 7.559, 13.149], [3.557, 2.527, 13.153], [1.863, 5.656, 13.235], [3.461, 0.623, 13.237], [5.114, 6.677, 14.9], [5.149, 4.08, 15.16], [5.525, 1.641, 14.901], [5.484, 9.114, 15.164], [7.955, 6.571, 15.016], [7.852, 4.113, 14.84], [8.01, 1.537, 15.012], [8.117, 9.146, 14.84], [6.717, 7.847, 16.778], [6.591, 5.359, 16.758], [6.674, 2.852, 16.756], [6.702, 0.342, 16.764], [3.96, 7.885, 16.756], [3.934, 5.373, 16.764], [3.915, 2.815, 16.776], [4.042, 0.326, 16.761], [5.316, 6.619, 18.502], [5.316, 4.102, 18.502], [5.316, 1.586, 18.502], [5.316, 9.136, 18.502], [7.979, 6.619, 18.502], [7.979, 4.102, 18.502], [7.979, 1.586, 18.502], [7.979, 9.136, 18.502], [6.647, 7.877, 20.282], [6.647, 5.361, 20.282], [6.647, 2.844, 20.282], [6.647, 0.327, 20.282], [3.985, 7.877, 20.282], [3.985, 5.361, 20.282], [3.985, 2.844, 20.282], [3.985, 0.327, 20.282]]}, "structure_relaxed_by_DFT": {"cell_angstrom": [[5.326, 0.0, 0.0], [0.0, 10.067, 0.0], [0.0, 0.0, 25.782]], "elements": ["Si", "Si", "Si", "Si", "C", "C", "C", "C", "Si", "Si", "Si", "Si", "C", "C", "C", "C", "Si", "Si", "Si", "Si", "C", "C", "C", "C", "Si", "Si", "Si", "C", "C", "C", "Si", "C", "Si", "Si", "Si", "Si", "C", "C", "C", "C", "Si", "Si", "C", "C", "Si", "Si", "C", "C", "Cu", "Cu", "Cu", "Cu", "Cu", "Cu", "Cu", "Cu", "Cu", "Cu", "Cu", "Cu", "Cu", "Cu", "Cu", "Cu", "Cu", "Cu", "Cu", "Cu", "Cu", "Cu", "Cu", "Cu", "Cu", "Cu", "Cu", "Cu", "Cu", "Cu", "Cu", "Cu"], "positions_angstrom": [[2.496, 9.962, 5.727], [2.832, 4.929, 5.728], [4.251, 7.463, 5.771], [1.077, 2.43, 5.772], [2.67, 8.221, 5.5], [2.658, 3.188, 5.5], [4.407, 5.729, 5.589], [0.92, 0.696, 5.589], [5.321, 0.018, 7.027], [0.006, 5.052, 7.027], [1.783, 7.565, 6.996], [3.544, 2.532, 6.996], [0.022, 8.208, 7.049], [5.305, 3.175, 7.049], [1.762, 5.681, 7.034], [3.565, 0.648, 7.034], [2.663, -0.0, 8.603], [2.663, 5.033, 8.603], [4.438, 7.549, 8.603], [0.888, 2.516, 8.603], [2.663, 8.18, 8.603], [2.663, 3.146, 8.603], [4.438, 5.656, 8.603], [0.888, 0.623, 8.603], [-0.011, 0.003, 10.129], [0.01, 5.037, 10.129], [1.776, 7.555, 10.129], [0.002, 8.185, 10.145], [-0.004, 3.152, 10.144], [1.783, 5.666, 10.133], [3.548, 2.522, 10.129], [3.541, 0.633, 10.133], [2.629, 0.014, 11.683], [2.694, 5.047, 11.682], [4.439, 7.56, 11.709], [0.884, 2.527, 11.71], [2.682, 8.204, 11.65], [2.642, 3.17, 11.65], [4.456, 5.672, 11.667], [0.867, 0.639, 11.667], [5.216, 10.074, 13.127], [0.106, 5.042, 13.128], [0.012, 8.176, 13.226], [5.309, 3.144, 13.225], [1.762, 7.578, 13.147], [3.56, 2.545, 13.148], [1.839, 5.683, 13.195], [3.482, 0.65, 13.197], [5.121, 6.64, 14.918], [5.148, 4.046, 15.136], [5.517, 1.606, 14.92], [5.485, 9.079, 15.139], [7.954, 6.516, 14.99], [7.838, 4.054, 14.84], [8.01, 1.483, 14.989], [8.124, 9.088, 14.841], [6.725, 7.814, 16.731], [6.589, 5.326, 16.717], [6.673, 2.822, 16.726], [6.71, 0.304, 16.728], [3.962, 7.854, 16.727], [3.926, 5.336, 16.728], [3.911, 2.781, 16.731], [4.046, 0.294, 16.718], [5.318, 6.589, 18.437], [5.318, 4.072, 18.437], [5.318, 1.556, 18.437], [5.318, 9.105, 18.437], [7.98, 6.589, 18.437], [7.98, 4.072, 18.437], [7.98, 1.556, 18.437], [7.98, 9.105, 18.437], [6.649, 7.847, 20.218], [6.649, 5.33, 20.218], [6.649, 2.814, 20.218], [6.649, 0.297, 20.218], [3.986, 7.847, 20.218], [3.986, 5.33, 20.218], [3.986, 2.814, 20.218], [3.986, 0.297, 20.218]]}, "run_times": ["search of a film's placings with PET-MAD (80 atoms): 49 s on 16 vCPUs (AMD EPYC).", "r²SCAN+rVV10 relaxation of a slab, 5 runs (32 to 80 atoms): 57 to 202 s each on 16 vCPUs (AMD EPYC, Intel Xeon).", "r²SCAN+rVV10 levels of a slab (80 atoms): 74 s on 16 vCPUs (AMD EPYC)."]}